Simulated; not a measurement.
{"formula": "Mg4VO5", "space_group": "I4/m", "property": "orbital make-up of the electronic states", "method": {"name": "r²SCAN+U (U = 1 eV on V), with Löwdin's projections of the states", "program": "our DFT code", "known_error": "In our tests on eleven compounds of Cr to Ni, VASP's U, which acts on other orbitals than our DFT code's, gave the d states 1 to 9 points more of the valence edge, in one made the lowest empty state another band's, and moved the d states' centre up by up to 0.4 eV and the anion's p down by up to 0.6 in the five where those were compared, while another choice of orbitals often changes a share by 10 to 60% of itself."}, "notes": ["Our DFT code projects the states on free atoms' orbitals, made orthogonal by Löwdin's method, and our own script averages over energy, so counts and shares are approximate.", "A shell's centre is the mean energy of the middle 80% of its filled states, over all its element's atoms, and its marks are the means around their 10% and 90% points. Its count includes its share of the bonds, so a formally empty shell has one too.", "What a shell has below the lowest energy that is counted, as in the 2s bands of N, O and F, is left out, so its count can be short.", "Energies are from the valence-band top, and states are counted down to −12 eV. A shell may have gaps between its marks, so its centre is a mean and needn't be a level. Weight in a distant band can pull a mark far out, and the centre too.", "The U lowers the filled states of the shell that it acts on and raises the empty ones, so these figures depend on its size.", "The shares of the highest filled and the lowest empty state are means over any states that are degenerate with them. Those within 0.3 eV can differ, since a flatter band nearby can outweigh that state.", "The remaining notes are on the crystal's structure and ground state.", "A non-collinear magnetic order, of which none was calculated, may be lower.", "In our tests on oxides, the gap in r²SCAN with a U missed measured ones by 0.5 eV on average, and was about as often too wide as too narrow.", "r²SCAN+U can choose the wrong magnetic order, or give one to a crystal that really has none."], "caution": "Some of these results are doubtful; see the notes after them.", "structure": {"cell": {"a": 6.692, "c": 4.237}, "sites": [["Mg", "8h", 0.1995, 0.3988, 0], ["V", "2a", 0, 0, 0], ["O", "2b", 0, 0, 0.5], ["O", "8h", 0.1035, 0.6944, 0]], "relaxed_in": "r²SCAN+U (U = 1 eV on V)", "starting_structure": "a calculated one from the Alexandria database"}, "values": {"filled_shells": {"V 3d": {"electrons_per_atom": 3.6, "centre_eV": -1.12, "lower_mark_eV": -5.8, "upper_mark_eV": 0.0}, "O 2p": {"electrons_per_atom": 5.4, "centre_eV": -4.99, "lower_mark_eV": -6.8, "upper_mark_eV": -3.7}}, "shares_within_0.3_eV_of_the_valence_band_top_percent": {"V 3d": 86, "O 2p": 12, "the rest": 2}, "shares_within_0.3_eV_of_the_conduction_band_bottom_percent": {"O 2p": 3, "V 3d": 1, "the rest": 96}, "shares_of_the_highest_filled_state_percent": {"V 3d": 87, "O 2p": 12, "the rest": 1}, "shares_of_the_lowest_empty_state_percent": {"V 3d": 1, "the rest": 99}}, "ground_state": {"method": "r²SCAN+U", "program": "our DFT code", "energy_above_hull_meV_per_atom": 12, "magnetic_order": "antiferromagnetic"}, "notes_on_the_results": {"notes": ["The rest of the states lies in shells that aren't named, such as most elements' outer s, or in no orbital, as between the atoms. At the conduction-band bottom it is so large that the named shells are a poor description. Most metals' empty p shells aren't projected on, so their neighbours' counts and shares take in part of that weight.", "The remaining notes are on the crystal's structure and ground state.", "The lowest calculated mixture of competing phases rests on the fitted energy of V, with which that metal's compounds are usually off by 0.1 eV for each of its atoms, and seldom by over 0.3. Alloys and other metal-rich compounds of V are left out in r²SCAN+U, and one of them might lower the mixture."]}, "run_times": {"this_property": ["Our DFT code, r²SCAN+U single point with density of states (40 atoms, 4×4×4 k-mesh, 9×9×9 k-mesh for the density of states, spin-polarised): 62 s on 16 vCPUs (AMD EPYC)."]}}